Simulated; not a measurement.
{"material": "amorphous SiO₂/largely crystalline HfO₂ with an oxide layer of 75% Zr and 25% Hg", "family": "dipole layers between amorphous silica and largely crystalline hafnia", "design": {"dopant": "Zr", "codopant": "Hg", "share": 25}, "added_cations_1e14_per_cm2": {"Hg": 1.81, "Zr": 5.44}, "method": "Learned potentials made this structure. NEP89 quenched the two films, and PET-MAD relaxed them, and then, with every mass set to 25 u, melted the middle of the stack at 5000 K, held it at 3200 K for 4.5 ps, cooled it to 1400 K in 9 ps and then to 100 K, and relaxed it. r²SCAN at 500 eV (PAW, Γ point, dipole correction) then relaxed it for up to 12 steps, towards 0.12 eV/Å. Atoms tagged 0 stayed where the potentials put them, and those tagged 2 moved as one body. The undoped stacks' and crystalline oxides' values were calculated beforehand in the DFT code, with the same PAW files. A threshold shift is the vacuum step of a blank, which is the same stack with a layer of HfO₂, less this stack's.", "check_against_measurements": "This method missed its check: for six elements, differences between mean shifts were 0.32 V off, where 0.25 was allowed and predicting no change gives 0.44. That supports a large change's direction, and not its size. The other quantities are unchecked. No measured shift was compared for Hg. No measured shift was compared for Zr.", "limits": "There is no silicon channel, gate metal or fixed charge, and the layer was put at the interface by hand. The potentials have no explicit long-range electrostatics. PET-MAD's energies favour large dipoles more than r²SCAN's do, so it probably exaggerates differences between layers. The slab's free faces can set its gap. The melt's height is fixed by an assumed volume for each oxide, which the added thickness mostly repeats.", "note": "This is one small glass. Its step scatters from glass to glass by 0.6 to 1.2 V, depending on the layer, so only the mean of many is a prediction. A state's shares are as the DFT code divides it among the atoms, and another division would give other shares.", "zero_of_the_shifts": "The blank only adds HfO₂ to HfO₂, which should shift nothing, yet its vacuum step lies 0.26 ± 0.05 V from that of the stack with no layer, for an unknown cause. So the zero of these shifts is unsure by about that much, and those from the blank were mostly more negative than the measured ones.", "threshold_shift_of_all_cells_V": {"mean": -0.465, "standard_error": 0.078, "cells": 104, "mean_from_the_stack_with_no_layer": -0.166}, "r2SCAN": {"vacuum_step_hafnia_less_silica_eV": -1.622, "slab_gap_eV": 1.052, "highest_filled_state_shares": {"O": 0.95, "Si": 0.0, "Hf": 0.02, "Zr": 0.03, "Hg": 0.0}, "lowest_empty_state_shares": {"O": 0.45, "Si": 0.01, "Hf": 0.02, "Zr": 0.01, "Hg": 0.5}, "threshold_shift_V": 0.532, "largest_force_left_eV_per_angstrom": 0.139, "dopants": {"Hg": {"effective_coordination_number": 3.47, "oxygen_bond_angstrom": 2.291, "share_of_its_oxygens_on_Si": 0.57, "share_of_its_oxygens_on_Hf": 0.43}, "Zr": {"effective_coordination_number": 5.01, "oxygen_bond_angstrom": 2.065, "share_of_its_oxygens_on_Si": 0.37, "share_of_its_oxygens_on_Hf": 0.63}}, "Si_O_Si_bridges": 41, "oxygens_on_one_Si": 14, "O_O_bonds": 0}, "structure_from_the_learned_potentials": {"cell_angstrom": [10.5, 10.5, 29.0], "elements": "O O O Si O O Si Si O O O O O O Si O O Si Si O O O Si O O Si Si Si Si O O O Si Si O O O O O O O O O Si O Si O O O O O O Si Si Si O Si O Si O Si O O Si O Si Si O O O O O O O Hf Hf O O O Hf O O O Hf O Hf Hf O O O O Hf O Hf O O Hf O Hf O Hf O O Hf O Hf O O O O O O Hf O O O O Hf Hf Hf O O O O O Hf O Hf O O O Hf Hf Hf O O Hf O Hf O O O O O Zr Zr O O Zr O O O O O O O Hg O Zr Zr Hg O Zr O O O", "tags": "0101010001001100011110011111000000101000011100110011001110000000111100112121111221111222211111112111122221221222211122112221111212112112212211211111111111111111111111", "positions_angstrom": [[1.491, 1.993, 8.741], [2.111, 4.141, 10.171], [9.067, 2.102, 5.235], [6.966, 8.567, 10.193], [9.126, 8.83, 7.393], [0.857, 1.429, 17.106], [10.117, 4.784, 8.117], [3.852, 3.66, 6.404], [1.049, 8.034, 7.46], [5.392, 8.503, 9.865], [8.272, 7.332, 5.392], [5.706, 0.946, 7.962], [7.227, 2.039, 9.768], [0.382, 10.104, 8.984], [5.2, 6.271, 7.019], [8.322, 10.027, 5.198], [3.523, 3.583, 7.964], [0.713, 0.978, 9.789], [6.114, 2.458, 14.085], [6.334, 2.41, 12.462], [8.662, 3.808, 12.342], [2.605, 4.09, 5.492], [10.39, 8.672, 8.395], [4.039, 0.537, 12.268], [3.029, 5.769, 11.994], [0.467, 8.292, 13.818], [8.096, 9.473, 12.996], [2.211, 4.356, 11.802], [1.323, 4.971, 5.866], [8.034, 4.657, 5.589], [4.728, 7.453, 6.013], [4.507, 6.543, 8.466], [7.152, 0.854, 8.713], [3.943, 8.838, 6.309], [2.931, 7.799, 10.308], [4.949, 4.838, 6.314], [9.748, 5.094, 9.669], [9.481, 3.463, 7.413], [6.614, 1.457, 5.516], [8.233, 0.871, 7.494], [0.058, 4.29, 5.127], [7.461, 9.916, 9.446], [1.755, 0.794, 11.051], [4.05, 7.953, 9.15], [1.112, 4.947, 7.494], [1.286, 8.006, 5.847], [9.902, 1.649, 10.387], [3.771, 2.102, 10.074], [4.82, 10.1, 5.882], [6.773, 6.34, 7.28], [0.85, 4.516, 12.597], [10.21, 7.715, 9.666], [9.26, 3.594, 5.796], [5.319, 1.043, 6.372], [2.713, 2.978, 9.197], [4.279, 8.012, 12.569], [3.128, 1.576, 11.482], [9.29, 6.03, 7.477], [9.034, 8.709, 5.768], [0.013, 8.662, 5.119], [8.076, 6.075, 6.396], [2.578, 8.879, 5.458], [1.52, 6.485, 5.369], [8.101, 0.973, 5.871], [7.184, 8.796, 11.788], [2.92, 7.402, 11.915], [9.222, 6.577, 10.242], [9.3, 6.483, 11.827], [3.565, 8.89, 7.888], [4.25, 2.17, 5.976], [2.908, 2.966, 12.334], [1.608, 8.057, 12.649], [6.908, 5.184, 23.175], [3.823, 9.346, 14.951], [4.195, 5.421, 23.275], [1.61, 8.369, 19.103], [8.407, 5.545, 17.641], [0.682, 9.902, 19.985], [2.442, 6.987, 17.48], [4.312, 1.518, 23.314], [8.219, 0.069, 23.317], [0.532, 5.359, 18.288], [6.891, 1.733, 17.507], [9.167, 9.002, 19.449], [0.869, 9.277, 15.036], [6.977, 7.111, 22.488], [1.413, 3.377, 21.706], [5.274, 7.134, 23.708], [10.493, 3.301, 23.294], [1.967, 3.568, 19.68], [8.003, 7.429, 19.112], [8.13, 4.328, 15.971], [6.722, 10.351, 19.725], [10.437, 10.271, 16.555], [8.359, 1.171, 21.005], [8.839, 0.278, 15.628], [9.57, 8.891, 23.11], [7.381, 8.56, 16.65], [2.722, 5.349, 18.836], [6.793, 3.289, 19.807], [6.938, 10.478, 16.097], [8.036, 7.869, 23.881], [8.322, 5.994, 21.344], [9.186, 4.92, 22.868], [5.703, 1.767, 21.881], [8.131, 1.735, 19.094], [2.726, 1.927, 22.232], [4.906, 5.208, 21.46], [9.068, 0.158, 18.284], [2.341, 4.833, 22.712], [2.99, 10.31, 23.474], [8.495, 8.824, 21.399], [6.397, 3.689, 21.726], [8.033, 5.651, 14.549], [3.398, 9.483, 20.999], [0.046, 4.922, 21.215], [10.269, 6.58, 23.354], [4.185, 8.748, 22.944], [4.797, 9.848, 19.26], [0.824, 3.148, 18.0], [4.643, 3.468, 23.789], [5.503, 10.328, 23.434], [8.03, 3.108, 22.773], [2.264, 4.237, 17.026], [10.423, 7.341, 20.04], [5.217, 2.706, 18.289], [2.958, 9.477, 18.2], [9.397, 1.613, 22.651], [4.304, 2.669, 16.61], [0.218, 0.163, 23.262], [5.15, 7.819, 18.451], [9.65, 5.222, 13.28], [6.839, 10.428, 21.808], [9.322, 5.772, 19.428], [10.214, 4.379, 15.63], [2.889, 7.161, 23.17], [1.699, 0.031, 21.741], [2.775, 5.652, 15.038], [1.305, 6.638, 21.963], [5.81, 8.582, 21.541], [0.403, 1.69, 21.221], [4.36, 1.298, 19.307], [0.847, 8.607, 22.077], [5.703, 0.959, 14.625], [6.721, 6.922, 17.46], [4.911, 9.763, 13.452], [2.457, 6.779, 20.234], [9.457, 3.203, 18.744], [4.287, 4.541, 15.955], [5.119, 6.904, 15.928], [8.346, 0.501, 12.638], [7.729, 7.164, 9.833], [0.203, 6.799, 14.454], [6.27, 4.802, 16.641], [9.521, 8.772, 13.233], [7.475, 2.78, 14.906], [5.931, 6.561, 13.818], [0.055, 8.598, 17.782], [3.978, 8.428, 16.694], [8.279, 2.094, 11.48], [6.095, 4.657, 12.047], [4.474, 4.651, 18.443], [1.156, 5.818, 16.06], [5.241, 10.046, 17.216], [6.914, 9.298, 14.148], [5.05, 3.685, 14.298]]}, "structure_after_r2SCAN": {"cell_angstrom": [10.5, 10.5, 29.0], "elements": "O O O Si O O Si Si O O O O O O Si O O Si Si O O O Si O O Si Si Si Si O O O Si Si O O O O O O O O O Si O Si O O O O O O Si Si Si O Si O Si O Si O O Si O Si Si O O O O O O O Hf Hf O O O Hf O O O Hf O Hf Hf O O O O Hf O Hf O O Hf O Hf O Hf O O Hf O Hf O O O O O O Hf O O O O Hf Hf Hf O O O O O Hf O Hf O O O Hf Hf Hf O O Hf O Hf O O O O O Zr Zr O O Zr O O O O O O O Hg O Zr Zr Hg O Zr O O O", "tags": "0101010001001100011110011111000000101000011100110011001110000000111100112121111221111222211111112111122221221222211122112221111212112112212211211111111111111111111111", "positions_angstrom": [[1.491, 1.993, 8.741], [2.143, 4.104, 10.159], [9.067, 2.102, 5.235], [6.992, 8.562, 10.173], [9.126, 8.83, 7.393], [0.619, 1.091, 17.155], [10.117, 4.784, 8.117], [3.852, 3.66, 6.404], [1.049, 8.034, 7.46], [5.411, 8.521, 9.863], [8.272, 7.332, 5.392], [5.706, 0.946, 7.962], [7.224, 2.014, 9.803], [0.363, 10.11, 8.964], [5.2, 6.271, 7.019], [8.322, 10.027, 5.198], [3.523, 3.583, 7.964], [0.721, 0.96, 9.765], [6.113, 2.123, 14.16], [6.366, 2.01, 12.551], [8.409, 3.834, 12.194], [2.605, 4.09, 5.492], [10.39, 8.672, 8.395], [4.013, 0.414, 12.234], [3.085, 5.604, 12.046], [0.539, 8.108, 13.834], [8.18, 9.345, 13.018], [2.201, 4.242, 11.781], [1.323, 4.971, 5.866], [8.034, 4.657, 5.589], [4.728, 7.453, 6.013], [4.507, 6.543, 8.466], [7.152, 0.854, 8.713], [3.943, 8.838, 6.309], [3.017, 7.722, 10.375], [4.949, 4.838, 6.314], [9.755, 5.093, 9.669], [9.481, 3.463, 7.413], [6.614, 1.457, 5.516], [8.233, 0.871, 7.494], [0.058, 4.29, 5.127], [7.487, 9.93, 9.465], [1.752, 0.705, 11.015], [4.071, 7.95, 9.15], [1.112, 4.947, 7.494], [1.286, 8.006, 5.847], [9.928, 1.645, 10.409], [3.771, 2.043, 10.07], [4.82, 10.1, 5.882], [6.773, 6.34, 7.28], [0.76, 4.39, 12.444], [10.208, 7.725, 9.678], [9.26, 3.594, 5.796], [5.319, 1.043, 6.372], [2.736, 2.943, 9.183], [4.479, 7.737, 12.586], [3.114, 1.479, 11.456], [9.29, 6.03, 7.477], [9.034, 8.709, 5.768], [0.013, 8.662, 5.119], [8.076, 6.075, 6.396], [2.578, 8.879, 5.458], [1.52, 6.485, 5.369], [8.101, 0.973, 5.871], [7.251, 8.752, 11.768], [3.035, 7.235, 11.951], [9.217, 6.572, 10.216], [9.269, 6.463, 11.807], [3.565, 8.89, 7.888], [4.25, 2.17, 5.976], [2.863, 2.848, 12.334], [1.746, 7.896, 12.725], [6.702, 4.72, 23.122], [3.796, 9.129, 14.774], [3.99, 4.957, 23.222], [1.438, 7.951, 19.067], [8.167, 5.022, 17.653], [0.419, 9.459, 19.926], [2.23, 6.6, 17.431], [4.106, 1.054, 23.262], [8.014, -0.395, 23.264], [0.336, 4.894, 18.197], [6.72, 1.343, 17.461], [8.992, 8.541, 19.411], [0.951, 8.987, 15.132], [6.771, 6.647, 22.436], [1.208, 2.913, 21.653], [5.068, 6.67, 23.655], [10.288, 2.837, 23.242], [1.907, 3.234, 19.683], [7.794, 6.977, 19.063], [7.971, 4.218, 15.831], [6.384, 10.02, 19.697], [10.33, 9.891, 16.583], [8.19, 0.665, 20.925], [8.774, -0.201, 15.542], [9.364, 8.427, 23.057], [7.078, 8.032, 16.598], [2.626, 4.984, 18.771], [6.567, 2.818, 19.732], [6.922, 10.037, 16.232], [7.83, 7.405, 23.829], [8.117, 5.53, 21.291], [8.98, 4.456, 22.816], [5.497, 1.303, 21.829], [7.952, 1.333, 19.068], [2.52, 1.463, 22.18], [4.7, 4.744, 21.407], [8.668, -0.364, 18.138], [2.136, 4.369, 22.659], [2.784, 9.846, 23.421], [8.289, 8.36, 21.347], [6.192, 3.225, 21.674], [7.793, 5.554, 14.309], [3.153, 9.054, 20.865], [-0.156, 4.463, 21.155], [10.063, 6.116, 23.302], [3.979, 8.283, 22.892], [4.508, 9.515, 19.192], [0.694, 2.769, 18.117], [4.437, 3.004, 23.736], [5.298, 9.864, 23.382], [7.825, 2.644, 22.72], [2.114, 3.841, 17.004], [10.243, 6.878, 19.946], [5.05, 2.313, 18.182], [2.644, 9.166, 18.07], [9.191, 1.148, 22.599], [4.301, 2.395, 16.4], [0.012, -0.301, 23.209], [4.806, 7.501, 18.434], [9.643, 5.145, 13.199], [6.634, 9.964, 21.756], [9.131, 5.298, 19.408], [9.96, 4.29, 15.275], [2.683, 6.697, 23.118], [1.493, -0.433, 21.688], [2.537, 5.179, 14.915], [1.1, 6.174, 21.91], [5.604, 8.118, 21.489], [0.211, 1.237, 21.152], [4.043, 0.977, 19.118], [0.642, 8.143, 22.025], [5.717, 0.656, 14.742], [6.361, 6.515, 17.57], [4.952, 9.675, 13.392], [2.262, 6.35, 20.184], [9.324, 2.785, 18.87], [4.11, 4.281, 15.868], [4.685, 6.587, 15.904], [8.461, 0.374, 12.677], [7.724, 7.147, 9.804], [0.172, 6.61, 14.4], [6.104, 4.704, 16.366], [9.626, 8.656, 13.229], [7.449, 2.548, 14.958], [5.987, 6.71, 14.038], [-0.134, 8.181, 17.733], [3.702, 8.244, 16.554], [8.284, 1.938, 11.471], [6.218, 4.317, 12.426], [4.408, 4.35, 18.255], [1.011, 5.455, 16.032], [5.038, 9.681, 17.141], [6.948, 9.049, 14.124], [5.057, 3.438, 14.168]]}, "run_times": ["melt and quench of 2 cells with the learned potential PET-MAD, 64 runs (166 atoms): 2,075 to 6,027 s each on 4 vCPUs (AMD EPYC, Intel Xeon).", "r²SCAN relaxation, 120 runs (166 atoms): 161 to 1,134 s each on 16 vCPUs (AMD EPYC, Intel Xeon).", "HSE06 single point, 3 runs (166 atoms): 475 to 554 s each on 16 vCPUs (AMD EPYC)."]}